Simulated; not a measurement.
{"formula": "Pd3PtAu2", "space_group": "P4/mmm", "property": "electric field gradients and quadrupole couplings", "method": {"name": "r²SCAN", "program": "our DFT code", "known_error": "These runs use our DFT code's usual PAW data, as the ground state did."}, "notes": ["The gradients are for atoms at rest. Vzz is the tensor's principal value of largest size. A coupling is the size of eQVzz/h, for the isotope's tabulated quadrupole moment Q (Stone, IAEA, INDC(NDS)-0833, 2021). A site's number counts its element's sites in the structure's order.", "Spin–orbit coupling is left out, which can move the gradients at and beside Pt and Au. In our tests it moved some heavy elements' by next to nothing, and Bi's in Bi₂Se₃ by over half.", "We haven't compared a gradient at Pt with measurement, so the known error doesn't cover it.", "The gradients are those of the magnetic state, whose order, uneven filling of the orbitals or slight distortion can give a site a gradient or an asymmetry that the structure's symmetry forbids. Where it makes a site's atoms differ, the largest is given. An NQR line leaves out the hyperfine field of that order, which would split it.", "The remaining notes are on the crystal's structure and ground state.", "The magnetic orders were compared without spin–orbit coupling, which is strong on Pt, and can change which is lowest."], "caution": "Some of these results are doubtful; see the notes after them.", "structure": {"cell": {"a": 2.818, "c": 11.944}, "sites": [["Pd", "1a", 0, 0, 0], ["Pd", "2g", 0, 0, 0.34], ["Pt", "1d", 0.5, 0.5, 0.5], ["Au", "2h", 0.5, 0.5, 0.1694]], "relaxed_in": "r²SCAN", "starting_structure": "a calculated one from the Alexandria database"}, "values": {"sites": {"Pd1": {"Vzz_1e21_V_per_m2": -1.96, "asymmetry": 0.0, "isotope": "105Pd", "quadrupole_coupling_size_MHz": 31.3, "highest_NQR_line_MHz": 9.4}, "Pd2": {"Vzz_1e21_V_per_m2": null}, "Pt": {"Vzz_1e21_V_per_m2": 0.4, "asymmetry": 0.0}, "Au": {"Vzz_1e21_V_per_m2": 0.44, "asymmetry": 0.0, "Vzz_axis": "along c", "isotope": "197Au", "quadrupole_coupling_size_MHz": 5.88, "highest_NQR_line_MHz": 2.94}}}, "ground_state": {"method": "r²SCAN", "program": "our DFT code", "energy_above_hull_meV_per_atom": 22, "magnetic_order": "ferromagnetic", "kind_of_order_is_decided_in_this_method": false}, "notes_on_the_results": {"notes": ["In 10²¹ V/m², Vzz comes out as +0.03 (asymmetry 0.00) at Pd2. That isn't given as a value, since it changes much with the k-points.", "At Au, a coarser mesh of k-points changes the gradient by 6%.", "By Löwdin's projections in our DFT code, Au's d orbitals hold 9.73 electrons, and dxy + dx²−y² − (dxz + dyz)/2 − dz² is 0.00, with z along the axis of Vzz. These counts move charge from anions to cations, so they compare only between sites with like neighbours, and to about 0.03 electron. A positive imbalance makes Vzz more positive, but uneven p orbitals, which aren't counted, often outweigh it.", "The gradient at Pd1 and Pt is what is left of large parts that cancel. In our repeats of gradients over 0.3 × 10²¹ V/m² that passed our other checks, our DFT code's and VASP's sizes differed by over a quarter at 3 of 36 sites of Pd.", "The gradient at Au is less sure than the known error says. Those of linear gold(I) were 11 to 38% too small, and those of square-planar gold(III) up to 1.9 mm/s off, most of all where the measured one is near zero.", "At Pd1 and Pt, a coarser mesh of k-points may change the gradient by up to a quarter, or by 0.04 × 10²¹ V/m² where it is small.", "The remaining notes are on the crystal's structure and ground state.", "The magnetic order is undecided, since the lowest states are too close to rank with confidence. DFT often gives a metal weak moments that the real one lacks, so this one's may not be real.", "Spin–orbit coupling takes the ground state's density of states at the Fermi level from 0.73 to 0.89 per eV per atom. So large a change may come from a sharp peak, and is then unreliable.", "Spin–orbit coupling takes the ground state's largest spin moment from 0.37 to 0.24 μB."]}, "run_times": {"this_property": ["Our DFT code, r²SCAN single point with electric field gradients (6 atoms, 4,232 k-points, spin-polarised): 40 s on 16 vCPUs (Intel Xeon).", "Our DFT code, r²SCAN single point with electric field gradients on a coarser k-mesh as a check (6 atoms, 1,944 k-points, spin-polarised): 75 s on 4 vCPUs (Intel Xeon).", "Our DFT code, r²SCAN single point (6 atoms, 1,296 k-points, spin-polarised): 91 s on 4 vCPUs (AMD EPYC).", "Together these used 22 vCPU-minutes."]}}